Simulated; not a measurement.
{"molecule": "LuH3", "what": "The cross section and rate for the ionisation of lutetium trihydride by electrons, with its polarisability, in the gas", "formula": "H3Lu", "about": "Each species is calculated as one molecule in vacuum, in its lowest form found. Molecules are chosen to fill series, and some have never been made.", "series": ["The ions of MH3, in the gas", "The ions of LuX3, in the gas", "The ions of LuHₙ, in the gas"], "method": {"structure": "The lowest form found of the neutral, a singlet, from starts that the learned potential OrbMol-v2 proposed. It was relaxed in ωB97X-D3(BJ), in PySCF.", "cross_section": "The binary-encounter-Bethe (BEB) model of Kim and Rudd (Phys. Rev. A 50, 3954), a formula with no fitted constant, on the binding and kinetic energies of Hartree–Fock orbitals from PySCF 2.15.1. Those are in def2-TZVP. The level with the largest share (100%) of the orbital that ωB97X-D3(BJ)'s ion lacks is moved to ωB97M-V's vertical ionisation energy, as is any that lies above that, and the others keep Hartree–Fock's energies, which are often too deep. The rates depend strongly on those levels, so they're rougher than the peak. It's the total over all the ions that a collision gives, but leaves out excitation followed by autoionisation. Orbitals of like energies are listed together. Atoms beyond Ne have that basis uncontracted, and SBKJC core potentials, after Huo and Kim (Chem. Phys. Lett. 319, 576). Ionisation from those cores is left out. Lu has def2's core potential.", "on_G₀W₀'s_levels": "The same sum, on ωB97X-D3(BJ)'s orbitals in that basis, with their binding energies from PySCF's G₀W₀ (density-fitted, by analytic continuation), and with no level moved. Each estimates a band of the photoelectron spectrum, without spin–orbit coupling, though beyond about 20 eV a real band often breaks up into satellites. Levels that DFT puts deeper than 40 eV only keep DFT's energies, and are marked so. A level's make-up is Löwdin's, in the free atoms' orbitals.", "dipole_and_polarisability": "ωB97M-V without its VV10 term, in PySCF, with all electrons in x2c-TZVPPall and diffuse functions. The polarisability is the electronic part alone, from the dipole in small static fields."}, "checks_against_measurements": ["On 1 measured peak cross section of a transition metal's compound, BEB on Hartree–Fock's levels is off by 0.30 Å² (2.0%), but that is too few to judge. BEB on G₀W₀'s levels is off by 9.7%.", "The rates, and the cross sections away from the peak, aren't checked.", "On 23 measured first photoelectron bands of transition metals' compounds (mostly closed shells), G₀W₀ is off by a mean of 0.25 eV (2.6%) and at most 0.7 eV, which passes the limit of 5% that was set beforehand. Their deeper levels aren't checked.", "On 16 measured polarisabilities (of hydrides, halides, three metallocenes and OsO4), ωB97M-V is off by a mean of 0.31 Å³ (3.6%), which passes the limit of 6% that was set beforehand, as do its trends. It had no case like this one, so this counts as unchecked."], "vertical_ionisation_energy_eV": {"ωB97M-V": 9.74, "PBE0-D3(BJ)": 9.37, "r²SCAN-D4": 9.22, "B2GP-PLYP-D3(BJ)": 9.54, "CCSD(T)": 9.69}, "Hartree–Fock_orbitals_[binding_eV,kinetic_eV,electrons]": [[10.2, 23.3, 4, "moved to the ionisation energy"], [11.8, 18.3, 2], [24.6, 851.5, 14], [39.5, 99.9, 6], [75.0, 103.9, 2], [181.5, 688.7, 10], [368.9, 289.8, 6], [554.2, 230.6, 2]], "BEB_cross_section_Å²": {"10 eV": 0.0863, "12 eV": 0.803, "15 eV": 2.09, "20 eV": 3.65, "30 eV": 5.25, "50 eV": 6.19, "70 eV": 6.25, "100 eV": 5.92, "200 eV": 4.72, "500 eV": 3.01, "1000 eV": 2.0}, "its_peak": {"eV": 62, "Å²": 6.27}, "BEB_rate_coefficient_for_Maxwellian_electrons_m³_per_s": {"kT = 2 eV": {"value": 3.7e-16, "with_the_methods'_highest_and_lowest_ionisation_energies": [3.7e-16, 5e-16]}, "kT = 3 eV": {"value": 2.6e-15, "with_the_methods'_highest_and_lowest_ionisation_energies": [2.6e-15, 3.2e-15]}, "kT = 5 eV": {"value": 1.4e-14, "with_the_methods'_highest_and_lowest_ionisation_energies": [1.4e-14, 1.6e-14]}, "kT = 10 eV": {"value": 5.7e-14, "with_the_methods'_highest_and_lowest_ionisation_energies": [5.7e-14, 6.4e-14]}}, "on_G₀W₀'s_levels": {"G₀W₀_levels_[binding_eV,kinetic_eV,electrons,make-up]": [[9.8, 26.9, 4, "75% H 1s"], [11.3, 22.7, 2, "54% H 1s, 37% Lu 6s"], [17.0, 852.9, 8, "100% Lu 4f"], [17.2, 851.3, 6, "100% Lu 4f"], [36.7, 101.9, 4, "98% Lu 5p"], [37.6, 102.7, 2, "100% Lu 5p"], [67.9, 107.7, 2, "99% Lu 5s", "DFT's"], [157.6, 696.5, 10, "100% Lu 4d", "DFT's"], [334.3, 287.2, 6, "100% Lu 4p", "DFT's"], [514.2, 231.0, 2, "100% Lu 4s", "DFT's"]], "BEB_cross_section_Å²": {"10 eV": 0.063, "12 eV": 0.775, "15 eV": 1.99, "20 eV": 3.53, "30 eV": 5.23, "50 eV": 6.32, "70 eV": 6.48, "100 eV": 6.25, "200 eV": 5.14, "500 eV": 3.43, "1000 eV": 2.34}, "its_peak": {"eV": 66, "Å²": 6.48}, "BEB_rate_coefficient_for_Maxwellian_electrons_m³_per_s": {"kT = 2 eV": 3.5e-16, "kT = 3 eV": 2.5e-15, "kT = 5 eV": 1.3e-14, "kT = 10 eV": 5.7e-14}, "agreement": "Its first level, at 9.79 eV, is within 1% of ωB97M-V's vertical ionisation energy without its spin–orbit shift. Its peak is 3% above that on Hartree–Fock's levels, and its rate at kT = 3 eV is 5% below theirs."}, "in_ωB97M-V": {"dipole_moment_D": 0.05, "mean_polarisability_Å³": 6.79}, "atoms_in_ωB97X-D3(BJ)_Å": "Lu 0.000 0.000 0.000; H 0.945 -1.140 -1.263; H 0.026 1.933 -0.227; H -0.955 -0.791 1.500", "run_times": ["ωB97X-D3(BJ) relaxations of a neutral species, with its vibrations, and its single points in four functionals and with spin–orbit coupling, and its ions at that structure, its Hartree–Fock orbitals and its dipole in small fields, in PySCF (4 atoms): 242 s on 4 vCPUs (AMD EPYC).", "ωB97X-D3(BJ) single points of a neutral and its cation, with the neutral's Hartree–Fock orbitals and G0W0 levels, in PySCF (4 atoms): 34 s on 4 vCPUs (AMD EPYC)."]}